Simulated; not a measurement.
{"property": "XPS core-level shifts at a defect", "host": "crystalline InGaZnO₄, with Ga and Zn ordered in rows", "formula": "InGaZnO4", "space_group": "P2/m", "defect": "a vacancy of Zn next to an interstitial H", "symbol": "v_Zn–H_i(-1)", "charge": -1, "series": ["Core-level shifts of the host's atoms around an interstitial guest next to a vacancy of Zn in crystalline InGaZnO₄, with Ga and Zn ordered in rows"], "method": "Every value is calculated by DFT, and not measured, in the plane-wave PAW program VASP 6.6.1. The cell has 168 sites, on a lattice from r²SCAN in our DFT code, with one mean-value k-point, a cutoff of 410 eV, a finer grid for the density than usual and the PAW files Ga_d_GW, H, In_d, O and Zn. The start is the lowest state of this charge in an earlier search of many sites, shapes and spins, in r²SCAN and HSE06. Its relaxation is in the meta-GGA r²SCAN, as a closed shell. That state's bonds, charges and core levels are used to choose at most three atoms, within 5.5 Å of the defect. On that structure, r²SCAN, the screened hybrid HSE06 and the GGA PBEsol give each one's binding energy as the difference of two total energies (ΔSCF), without and with a whole core hole. Its electron leaves the cell, the valence electrons relax, and the atoms and the other core electrons are held. The hole has no spin, and there is no spin–orbit coupling. Such an energy holds a constant of the PAW file, so only its shift is given, from a reference in the same supercell. Our own code aligns each cell with the perfect one by its far atoms' core levels, and takes out the potential of a charged defect's images, as Kumagai and Oba's point charges (Phys. Rev. B 89, 195205) in the crystal's calculated static permittivity. Bader charges are from critic2, with the smooth valence density summed in the whole density's basins, so they can differ from all-electron ones. The warm-ups start from neutral atoms' density, which in a charged cell draws a harmless warning from VASP's mixer (BRMIX).", "definitions": "A positive shift is to a higher binding energy. It's that between two peaks of one sample, with one Fermi level, in the limit of few defects. A defect that moves the Fermi level also moves all the peaks together, which isn't counted. A charged defect's own potential is counted, with no screening by free carriers or by a nearby defect of the other sign. The initial-state part is from the Kohn–Sham core level in the ground state, and the screening part is the rest, which is negative where the electrons screen the hole better than at the reference. The final state is the one that an SCF with a closed shell reached, and there are no satellites, widths or intensities. Few atoms lie beside a dilute defect, so a shift doesn't show that its peak could be seen. A small v is a vacancy.", "lab_check": "This method missed its lab check, whose mark was a mean miss of 25%. On 36 shifts of a host's atom with one or two known bonds changed, r²SCAN's mean miss was 0.63 eV, or 56% of the measured shifts' mean size (59% in HSE06 and 52% in PBEsol). Of the 34 that were measured at 0.3 eV or more, it gave 33 the right sign and 1 almost no shift, but it gave the smaller shift of Si–H in silicon the wrong sign. All are lines of O, C, Si, Ge or As, so no metal's line was checked, and none was measured at a lone defect in a bulk crystal. They are of the same bond at a surface, at an interface or in a film, where its strain, screening and charge differ. Our shift was too large in 13 of the 14 where our defect was charged (mostly O–H), and too small in 15 of the 22 where it was neutral. On 6 shifts between two forms of a guest, mostly in heavily doped or implanted samples, r²SCAN's mean miss was 2.55 eV (89%), with every sign right. Most of that miss is from two shifts in SiO₂ between forms of opposite charge, which it made about 2.5 times too large.", "known_error": "In our tests in r²SCAN, a cell about twice as large moved 35 shifts at 16 charged defects by a mean 0.02 eV (1.5% of their mean size) and at most 0.08, and 12 shifts at 6 neutral ones by a mean 0.04 eV (6%) and at most 0.15, at a deep defect in silicon. A cutoff of 600 eV with harder PAW files for the light elements moved 20 shifts by a mean 0.01 eV (0.7%). Like atoms' core levels in the perfect cells differ by up to 0.04 eV, and mostly by under 0.01, so a shift of under 0.1 eV means little. Searching 61 defects again, with three times the random moves, found a lower state at 7 of their 183 stable charges (4%).", "notes": ["H has no core level."], "lines": [{"line": "O 1s", "atom": "O2", "which": "an O that is bonded to H, and is on or near a site of its own, 1.0 Å from the nearest part of the defect", "neighbours_in_r²SCAN": "1 H at 0.98 Å and 3 In at 2.22 to 2.23 Å", "Bader_charge_in_r²SCAN_e": -1.33, "against": "the line of O on the same kind of site in the perfect crystal", "shift_eV": {"r²SCAN": 1.4, "HSE06": 1.41, "PBEsol": 1.22}, "shift_from_the_mean_line_of_all_its_sites_eV": {"r²SCAN": 1.16, "HSE06": 1.18, "PBEsol": 0.99}, "agreement_between_methods": "The three methods agree on the sign. They span 0.19 eV, or 14% of their mean size.", "parts_in_r²SCAN_eV": {"initial_state": 0.71, "screening": 0.69}, "alignment_and_images_included_in_r²SCAN_eV": -0.32, "reference_sites_in_r²SCAN": [{"share": 0.25, "neighbours": "2 Ga at 1.88 to 2.15 Å and 2 Zn at 1.97 to 1.98 Å", "Bader_charge_e": -1.3, "shift_from_the_mean_eV": 0.07}, {"share": 0.25, "neighbours": "2 Ga at 1.89 to 1.90 Å and 2 Zn at 1.99 to 2.34 Å", "Bader_charge_e": -1.3, "shift_from_the_mean_eV": 0.27}, {"is_this_atom's": true, "share": 0.25, "neighbours": "1 Zn at 1.98 Å and 3 In at 2.15 to 2.17 Å", "Bader_charge_e": -1.28, "shift_from_the_mean_eV": -0.24}, {"share": 0.25, "neighbours": "1 Ga at 1.94 Å and 3 In at 2.21 to 2.23 Å", "Bader_charge_e": -1.3, "shift_from_the_mean_eV": -0.1}]}, {"line": "O 1s", "atom": "O5", "which": "of the O at and around the defect, the one with the largest initial-state shift, which is on or near a site of its own, 2.0 Å from the nearest part of the defect", "neighbours_in_r²SCAN": "2 Ga at 1.85 Å and 1 Zn at 2.17 Å", "Bader_charge_in_r²SCAN_e": -1.29, "against": "the line of O on the same kind of site in the perfect crystal", "shift_eV": {"r²SCAN": -1.01, "HSE06": -1.03, "PBEsol": -0.97}, "shift_from_the_mean_line_of_all_its_sites_eV": {"r²SCAN": -0.74, "HSE06": -0.76, "PBEsol": -0.71}, "agreement_between_methods": "The three methods agree on the sign. They span 0.06 eV, or 6% of their mean size.", "parts_in_r²SCAN_eV": {"initial_state": -1.03, "screening": 0.02}, "alignment_and_images_included_in_r²SCAN_eV": -0.32, "reference_sites_in_r²SCAN": [{"share": 0.25, "neighbours": "2 Ga at 1.88 to 2.15 Å and 2 Zn at 1.97 to 1.98 Å", "Bader_charge_e": -1.3, "shift_from_the_mean_eV": 0.07}, {"is_this_atom's": true, "share": 0.25, "neighbours": "2 Ga at 1.89 to 1.90 Å and 2 Zn at 1.99 to 2.34 Å", "Bader_charge_e": -1.3, "shift_from_the_mean_eV": 0.27}, {"share": 0.25, "neighbours": "1 Zn at 1.98 Å and 3 In at 2.15 to 2.17 Å", "Bader_charge_e": -1.28, "shift_from_the_mean_eV": -0.24}, {"share": 0.25, "neighbours": "1 Ga at 1.94 Å and 3 In at 2.21 to 2.23 Å", "Bader_charge_e": -1.3, "shift_from_the_mean_eV": -0.1}]}, {"line": "Ga 2p", "atom": "Ga11", "which": "of the Ga at and around the defect, the one with the largest initial-state shift, which is on or near a site of its own, 3.1 Å from the nearest part of the defect", "neighbours_in_r²SCAN": "5 O at 1.87 to 2.02 Å", "Bader_charge_in_r²SCAN_e": 1.93, "against": "the line of Ga in the perfect crystal", "shift_eV": {"r²SCAN": -0.62, "HSE06": -0.64, "PBEsol": -0.59}, "agreement_between_methods": "The three methods agree on the sign. They span 0.05 eV, or 8% of their mean size.", "parts_in_r²SCAN_eV": {"initial_state": -0.63, "screening": 0.01}, "alignment_and_images_included_in_r²SCAN_eV": -0.31, "reference_sites_in_r²SCAN": [{"neighbours": "5 O at 1.88 to 2.15 Å", "Bader_charge_e": 1.93}]}], "structure_in_r²SCAN": {"shape": "One H lies between the sites, with 1 O at 0.98 Å. A 5-fold site of Zn is empty, 0.91 Å from the H.", "largest_force_eV_per_Å": 0.02, "triplet_above_the_closed_shell_at_this_structure_and_k_point_eV": 2.59, "nearest_and_most_shifted_atoms": {"columns": "atom, x, y and z (Å from the defect's middle), Bader charge (e), and initial-state shift (eV; Ga 2p, In 3d, O 1s and Zn 2p) from its own site in the perfect crystal, or for one of the defect's own atoms from its reference", "rows": ["H1 -0.026 -0.017 -0.453 +0.68 –", "O2 -0.005 -0.004 -1.435 -1.33 +0.71", "O3 1.766 -0.916 0.883 -1.28 -1.03", "O4 0.090 1.992 0.883 -1.28 -1.03", "O5 -1.732 -0.997 0.735 -1.29 -1.03", "O6 0.116 0.069 2.996 -1.29 -0.90", "In7 -1.675 -0.967 -2.527 +1.94 -0.05", "In8 0.028 1.955 -2.502 +1.94 -0.06", "In9 1.706 -0.954 -2.507 +1.94 -0.05", "Zn10 -1.569 -0.907 2.901 +1.34 -0.58", "Ga11 0.074 1.930 2.883 +1.93 -0.63", "Ga12 1.706 -0.899 2.884 +1.93 -0.63", "Zn13 1.658 -2.798 0.469 +1.33 -0.43", "Zn14 -1.597 2.838 0.470 +1.33 -0.45", "Ga15 3.316 0.025 0.564 +1.92 -0.50", "Ga16 1.677 2.870 0.563 +1.92 -0.49"]}, "primitive_cell_Å": ["6.6346 0.0248 0.0275", "-1.6479 2.8543 0.0000", "1.6985 0.9806 8.6074"], "supercell_matrix": [[-2, -3, 1], [0, 3, -1], [-1, -3, -1]], "nearest_image_Å": 13.2}, "run_times": ["r²SCAN relaxation in VASP, with core levels and a triplet's single point (168 atoms): 3,157 s on 16 vCPUs (AMD EPYC).", "r²SCAN relaxation of the perfect cell in VASP, with core levels (168 atoms): 1,183 s on 16 vCPUs (AMD EPYC).", "r²SCAN single point in VASP, and its Bader charges in critic2, 2 runs (168 atoms): 760 to 788 s each on 16 vCPUs (AMD EPYC).", "r²SCAN single points without a core hole and with each, in VASP, from a semilocal warm-up, 3 runs (168 atoms): 829 to 3,100 s each on 16 vCPUs (AMD EPYC, Intel Xeon).", "HSE06 single point without a core hole, in VASP, from a semilocal warm-up, 2 runs (168 atoms): 3,158 to 3,777 s each on 16 vCPUs (AMD EPYC).", "HSE06 single point with a core hole, in VASP, from a semilocal warm-up, 8 runs (168 atoms): 2,747 to 3,359 s each on 16 vCPUs (AMD EPYC, Intel Xeon).", "PBEsol single points without a core hole and with each, in VASP, from a semilocal warm-up, 3 runs (168 atoms): 487 to 3,202 s each on 16 vCPUs (AMD EPYC, Intel Xeon).", "PBEsol single point without a core hole, in VASP, from a semilocal warm-up (168 atoms): 293 s on 16 vCPUs (AMD EPYC)."]}